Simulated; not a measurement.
{"formula": "Hg3VO2F6", "space_group": "C2/m", "property": "a calculation that gave no result", "of": {"calculation": "magnetocrystalline anisotropy", "settings": {"functional": "r2SCAN", "self-consistent": false}}, "method": {"name": "magnetocrystalline anisotropy, for the crystal as relaxed in r²SCAN+U+rVV10 (U = 1 eV on V)", "program": "dft"}, "notes": ["The remaining notes are on the crystal's structure and ground state.", "In our tests on five chlorides and bromides, the gap in r²SCAN with a U was up to 1.5 eV too narrow. We have tested no fluoride, whose gap may be several eV too narrow.", "r²SCAN+U+rVV10 can choose the wrong magnetic order, or give one to a crystal that really has none.", "A U can give moments to a compound with one d electron that really has none, as it does the metal SrVO₃, and VO₂, whose ions really pair.", "With a U, an order of the d orbitals can distort a crystal far more than it really does."], "caution": "The crystal's structure or ground state is in some doubt; see the notes after the results.", "structure": {"cell": {"a": 8.571, "b": 7.224, "c": 5.583, "beta": 102.94}, "sites": [["Hg", "2a", 0, 0, 0], ["Hg", "4f", 0.25, 0.25, 0.5], ["V", "2b", 0, 0.5, 0], ["O", "4i", 0.164, 0, 0.3365], ["F", "4i", 0.2825, 0, 0.853], ["F", "8j", 0.0356, 0.319, 0.7879]], "relaxed_in": "r²SCAN+U+rVV10 (U = 1 eV on V)", "starting_structure": "a calculated one, made by putting other elements into a structure from the Materials Project or the Crystallography Open Database and relaxing it with the learned potential PET-OMat"}, "ground_state": {"method": "r²SCAN+U+rVV10", "program": "dft", "energy_above_hull_meV_per_atom": 0, "magnetic_order": "ferromagnetic", "kind_of_order_is_decided_in_this_method": false}, "notes_on_the_results": {"notes": ["The anisotropy is not settled, since second variation couldn't be solved, and self-consistent runs alone aren't made for an order of so low a symmetry. The finest k-mesh has 108 points, with a smearing of 0.05 eV.", "The remaining notes are on the crystal's structure and ground state.", "The crystal's structure is within 0.1 Å of space group R-3m.", "The crystal's relaxation began in space group R-3m with 12 atoms in the primitive cell, and didn't keep that symmetry.", "The magnetic order is undecided, since the lowest states are too close to rank with confidence.", "The gap depends on the order: in r²SCAN+U+rVV10 and on the same k-points, another state, with opposed spins and no net moment, has a gap that is 0.08 eV wider."]}, "run_times": {"this_calculation": ["r²SCAN single point with force-theorem magnetic anisotropy, stopped by an error (12 atoms, 50 k-points, spin-polarised): 15 s on 16 vCPUs (Intel Xeon).", "r²SCAN single point, 2 runs (12 atoms, spin-polarised): 41 s (50 k-points) and 57 s (108 k-points) on 4 vCPUs (Intel Xeon).", "pymatgen, Ewald sums of magnetic dipoles: 1 s on 4 vCPUs (AMD EPYC).", "Together these used 11 vCPU-minutes."]}}